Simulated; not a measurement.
{"formula": "TaMo2O6", "space_group": "P4_2nm", "property": "effective masses", "method": {"name": "r²SCAN+U without spin–orbit coupling or phonons, as the bare bands' conductivity masses, averaged over each edge's carriers at 300 K", "program": "The DFT code and BoltzTraP2 26.3.1", "known_error": "We have no test on magnets or on bands as narrow as its electrons', whose masses depend strongly on the functional and the U, and whose real carriers often hop as small polarons."}, "notes": ["A carrier's mass is the harmonic mean over directions.", "The distance to the next band is the least at one k-point, among the states within 0.1 eV of the edge.", "Spin–orbit coupling on its heavy atoms can change the masses markedly.", "The moments are held in their order, which a real crystal may have lost at 300 K. Another order, even of nearly the same energy, can halve or double a heavy mass.", "Values are capped at 50 mₑ. A heavier mass is only rough, and the interpolation's noise can make it far too light.", "These masses can depend strongly on the U, and with the same U two codes differed by a quarter in one of our tests. Real carriers in such a crystal may hop as small polarons, which are left out.", "The remaining notes are on the crystal's structure and ground state.", "The gap in r²SCAN+U may be too narrow, but a U on Mo or W can also open a gap in a crystal that is really a metal.", "r²SCAN+U can choose the wrong magnetic order, or give one to a crystal that really has none.", "With a U, an order of the d orbitals can distort a crystal far more than it really does."], "caution": "The crystal's structure or ground state is in some doubt; see the notes after the results.", "values": {"electron_mass_mₑ": 6.0, "electron_masses_by_direction_mₑ": {"in the ab plane": 5.1, "along c": 9.0}, "electron_density_of_states_mass_mₑ": 5.5, "effective_density_of_conduction_states_at_300_K_per_cm3": 3.2e+20, "conduction_bottom_at": "Γ", "distance_to_the_next_conduction_band_of_its_spin_eV": 1.12, "hole_mass_mₑ": 2.7, "hole_masses_by_direction_mₑ": {"in the ab plane": 1.9, "along c": "over 50"}, "hole_density_of_states_mass_mₑ": 5.7, "effective_density_of_valence_states_at_300_K_per_cm3": 3.5e+20, "valence_top_at": "X", "distance_to_the_next_valence_band_of_its_spin_eV": 0.57}, "structure": {"cell": {"a": 4.763, "c": 9.396}, "sites": [["Ta", "2a", 0, 0, 0], ["Mo", "2a", 0, 0, 0.3331], ["Mo", "2a", 0, 0, 0.664], ["O", "4c", 0.1898, 0.1898, 0.1588], ["O", "4c", 0.2012, 0.2012, 0.8394], ["O", "4c", 0.2064, 0.2064, 0.4931]], "relaxed_in": "r²SCAN+U (U = 2.7 eV on Mo)", "starting_structure": "a calculated one from the Alexandria database"}, "ground_state": {"method": "r²SCAN+U", "program": "dft", "energy_above_hull_meV_per_atom": 15, "magnetic_order": "antiferromagnetic"}, "notes_on_the_results": {"notes": ["Holes, whose edge lies at X: 1.85 mₑ in the ab plane and 79 along c, with a harmonic mean of 2.75. Their density-of-states mass, with all bands and valleys, is 5.74 mₑ. At the edge's own wavevector, the next band of its spin lies 0.79 eV lower. Among the states within 0.1 eV of the edge, that vertical distance falls to about 0.57 eV.", "The remaining notes are on the crystal's structure and ground state.", "The crystal's relaxation began in space group P4_2/mnm with 18 atoms in the primitive cell, and didn't keep that symmetry.", "A U works against bonds between atoms of Mo or W, and favours moments in their place: in our tests with r²SCAN, it removed the pairs of MoO₂'s measured structure, and took the real La₂Mo₂O₇ from 9 to 67 meV per atom above the hull. Here such atoms have moments and lie near enough to bond, so those moments, the structure and any gap may be false, and the crystal may seem more stable than it is."]}, "run_times": {"this_property": ["r²SCAN+U single point with band energies, 5 runs (18 atoms, 256 k-points, spin-polarised): from 40 s (bands at 50 k-points) to 1.8 min (bands at 282 k-points) on 16 vCPUs (AMD EPYC), summing to 7.0 min.", "BoltzTraP2, band interpolation and Boltzmann transport (18 atoms, 6 bands, 549 irreducible k-points): 6 s on 4 vCPUs (AMD EPYC).", "Together these used 1.9 vCPU-hours."]}}